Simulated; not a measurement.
{"formula": "LaNbO4", "space_group": "C2/c", "property": "relaxed structure and ground state", "method": {"name": "r²SCAN+rVV10", "program": "dft", "in_general": "The crystal is relaxed with density functional theory in a plane-wave PAW code, using r²SCAN+rVV10, with spin. That is r²SCAN, a meta-GGA functional, with the nonlocal rVV10 term for dispersion forces. DFT starts from a learned potential's guess (PET-MAD or PET-OMat) where that lies near the starting structure, and from the starting structure too where the guess goes far. A few collinear magnetic orders are tried wherever a moment survives, and the relaxation keeps the starting symmetry unless such an order lowers it. All this is at 0 K, for perfectly ordered crystals, without zero-point energy, spin–orbit coupling or a Hubbard U."}, "values": {"volume_Å3_per_atom": 13.77, "density_g_per_cm3": 5.94, "formation_energy_eV_per_atom": -3.47, "cohesive_energy_eV_per_atom": 7.2, "band_gap_eV": 4.21, "least_direct_gap_eV": 4.36, "magnetic_order": "none"}, "structure": {"cell": {"a": 7.324, "b": 11.474, "c": 5.193, "beta": 130.76}, "sites": [["La", "4e", 0, 0.1298, 0.25], ["Nb", "4e", 0, 0.6034, 0.25], ["O", "8f", 0.1497, 0.2949, 0.6618], ["O", "8f", 0.2357, 0.4675, 0.1864]], "relaxed_in": "r²SCAN+rVV10", "starting_structure": "a measured one from the Crystallography Open Database", "before_relaxation": {"space_group": "C2/c", "cell": {"a": 7.358, "b": 11.542, "c": 5.216, "beta": 130.93}, "sites": [["La", "4e", 0, 0.1294, 0.25], ["Nb", "4e", 0, 0.6037, 0.25], ["O", "8f", 0.1442, 0.2964, 0.6553], ["O", "8f", 0.2359, 0.4661, 0.1838]]}}, "measured": ["Measured at an unlisted temperature: a = 7.358 Å, b = 11.542 Å, c = 5.216 Å and β = 130.93° (Physica Status Solidi, Sectio A: Applied Research 50, 695, 1978; COD 1525401). The relaxed volume is 1.2% smaller. In the measured cell, the relaxed fractional coordinates put every atom within 0.04 Å of its measured place."], "notes_on_the_results": {"notes": ["Relaxed LaNbO₄: space group C2/c, 12 atoms in the primitive cell, 13.77 Å³ per atom, 5.94 g/cm³", "Neighbours: La has 8 O at 2.45 to 2.55 Å. Nb has 6 O (2 at 1.85, 2 at 1.92 and 2 at 2.50 Å). O1 has 1 Nb at 1.85 Å and 2 La at 2.45 and 2.51 Å. O2 has 2 Nb at 1.92 and 2.50 Å and 2 La at 2.48 and 2.55 Å. The shortest Nb–Nb distance is 3.52 Å, La–Nb 3.67 Å and La–La 3.92 Å.", "Formation energy: −3.470 eV per atom, from double hcp La (space group P6_3/mmc), bcc Nb (space group Im-3m) and O₂ molecules.", "Magnetism: no moments survive from a start with parallel spins.", "Band gap (r²SCAN+rVV10): 4.21 eV, indirect, from Γ to the zone-boundary point k = (0, 1, 0). The least direct gap is 4.36 eV, at the zone-boundary point k = (0, 1, 0). Here k is in the reciprocal axes of the conventional cell."]}, "run_times": {"this_calculation": ["r²SCAN+rVV10 single point (12 atoms, 60 k-points, spin-polarised): 11 s on 4 vCPUs (Intel Xeon).", "r²SCAN+rVV10 single point (12 atoms, 224 k-points): 27 s on 16 vCPUs (Intel Xeon).", "r²SCAN+rVV10 relaxation (12 atoms, 60 k-points, 6 steps): 10 s on 16 vCPUs (Intel Xeon).", "r²SCAN+rVV10 single point with band energies (12 atoms, 60 k-points, bands at 119 k-points): 5 s on 16 vCPUs (AMD EPYC).", "r²SCAN+rVV10 single point with band energies, 2 runs (12 atoms, 60 k-points): 6 s (bands at 21 k-points) and 6 s (bands at 15 k-points) on 4 vCPUs (Intel Xeon).", "Together these used 13 vCPU-minutes."]}}